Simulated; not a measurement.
{"film": "Mo", "face": "Mo(110)", "precursor": "MoF5", "co_reactants": ["CH3CH2OH"], "about": "A calculated cycle of thermal atomic layer deposition (ALD), in growth on one face of the film itself, so it says nothing of nucleation on another material. Its values are calculated, and use a measurement only where they say so. The precursor and the process may never have been tried, and volatility wasn't calculated. * marks an adsorbed species, (g) a gas and (s) a solid. Formulas show which atoms are joined, and no multiple bonds.", "caveat": "In rev-vdW-DF2's tests of this slab with Cl, CO and an adatom, a finer k-mesh than the energies' moved an energy of adsorption by up to 0.03 eV (1.5%), a wider cell (where the site was the same) by 0.02 eV (0.8%), and more held layers by 0.02 eV (0.9%), where the percentages are of those energies' mean size.", "series": ["Thermal ALD on Mo(110) with CH3CH2OH, in which the metal's precursor changes", "Thermal ALD on Mo(110) from MoF5, in which the co-reactant changes", "Thermal ALD from MoF5 and CH3CH2OH, in which the film or its face changes"], "conditions": "MoF5 at 10 Pa for 2 s, then CH3CH2OH at 100 Pa for 10 s, each followed by 5 s in vacuum. Single MoF5 units are in equilibrium with larger molecules, which are taken to land as such units with no barrier.", "method": {"slab": "The slab was cut from the crystal at rev-vdW-DF2's lattice (a = 3.149 Å), and is 6.7 Å thick, with its lowest 50% of atoms held.", "dft": "Plane-wave PAW DFT in our DFT code. Each adsorbed fragment and each step was calculated alone on a slab about 11 to 14 Å wide. Learned potentials proposed poses and paths, and rev-vdW-DF2 gave the structures and the adsorbates' harmonic vibrations. r²SCAN+rVV10, optB88-vdW and RPBE are single points on those. optB88-vdW is close kin to rev-vdW-DF2, so their agreement shows little. RPBE has no dispersion, and can leave a molecule unbound on those structures, which acts as a false barrier to its landing, so its kinetics means little for bulky precursors.", "network": "The steps were listed by rule: the loss of each ligand, the scissions of small fragments, chosen transfers of H and of ligands, and the ways to volatile products. A step outside that list may be faster. A metal complex or silane that any of our cycles doses is taken only in the pose in which it lands, even where a step makes it on the face. Some have a form that is lower by 0.2 to about 2 eV, so such a step can be far too slow. A larger ligand breaks down only by the one or two routes that a rough search with the learned potential PET-MAD found easiest, and takes H in one order. That choice matters: for one Ru precursor, adding other cycles' carbon fragments cut the growth 7 to 600 times, and the precursor's own deposition thousands of times.", "rates": "Harmonic transition-state theory, on the adsorbates' own modes less a saddle's lowest, with those under 50 cm⁻¹ raised to that, and ideal gases with their full entropy. There's no tunnelling, and equivalent paths count once. Diffusion and a molecule's landing in its adsorbed state are assumed to have no barrier. An atom joins or leaves a solid, with no barrier, as a bare adatom. On a flat face a lone one usually lies well above the solid, so the last ligand may leave more easily at a real step or island. A metal atom can also do so with one of the face's O, as at a kink, and in a further run with one halogen. Either can give etching, which may or may not be real. Where DFT's layers of a compound film's own elements, or of Al or Zn, gather into islands, atoms also pass straight between those and the solids, which can speed etching as well as growth, though a step's values are a lone adatom's. Other atoms first have to leave theirs.", "simulation": "Our own mean-field rate equations, with 15 sites a nm² and nothing fitted to measurements, ran from the clean face for up to 100 cycles. Residues can go on building up for thousands, so even a growth that isn't marked as still changing may later fall, or stop. By-products never return, one with a metal, Si or B but no C or H leaves no faster than its vapour pressure in that functional allows (where it isn't also a reactant, and the calculated solids and 100 Pa of O2 can make it up; RPBE's is often many powers of ten above the others', and can give false etching), and the face keeps its structure. In a cycle, residues stay on top and block the face, and a solid that their chemical potentials favour is only noted. The precursor was also run by itself, on the steps that all its cycles on this face share, and once more with its metal's carbides, nitrides, oxides and phosphides free to grow and one atomic layer of the film within reach. Any carbon of its own can also become graphite, with no barrier, in a third such run, and in no other. In those three its own O, and its N except on a nitride, are crowded as its other fragments are. No other solid has a surface of its own, so the model can miss the growth of an oxide that ends a real window. The cycles ended sooner only where they repeated exactly, or were very slow to integrate. Any others are marked as still changing if their deposit varied by over 5% plus 0.005 atoms a nm² in the last 30, unless they swing. A swing's mean can depend on the time steps. Bare foreign adatoms that are under 1e-20 a site name no solid, unless the face also holds islands of them, or bare carbon chains.", "crowding": "A fragment's binding weakens as in DFT's layers of it, or of one with the same two or more atoms other than H, and steeply beyond the densest, which a small cell can make too sharp for a large ligand. Any other, and NH3, is raised by the layer's spreading pressure times its van der Waals footprint, and if it's volatile by at most its binding. Any attraction in DFT's layers is left out, unless single atoms gather into islands. A gas with a calculated vapour pressure counts as volatile above 1e-4 Pa, a sharp switch that can itself start or stop the growth. Only this cycle's own layers lend their curves, so another cycle on this face may crowd the same fragment differently. A molecule that may lie on top of the layer takes almost no room, so one that evaporates slowly can pile up past a layer. A metal complex's saddle is raised as its reactants are, and any other by the mean of its two sides. There are no hydrogen bonds between unlike species, so NH3 and H2O are hindered too much. In 5678 of our rev-vdW-DF2 calculations of a fragment or a saddle in a layer of another, made after this rule was chosen, the mean rise was 0.52 eV, and 0.80 eV by this rule, whose mean error was 0.50 eV (77% of the rises' mean size). 40% of those layers were of O, CO, Cl or F, and 75% on pure metals. A full layer can jam, since a step's products need their whole size in it, which can give a false lack of growth. Growth can be very sensitive to those sizes: making one residue 7% smaller cut one cycle's a hundredfold, and giving fragments that differ only in H their own sizes, in place of one, moved some onsets by over 200 K, in several functionals alike. The model also assumes that H crowds only H, that bare metal atoms crowd only each other, that a co-reactant's own O, N, halogen, Si, B, Al or Zn species crowd only each other (but for O beside a halide or oxide precursor), and that all the rest crowd each other. In DFT's layers those groups do crowd each other. The assumption stands in for a real layer's defects and for reactions on top of it, so the groups' amounts can add up to more than a real face holds. One further run has a single group. Where a layer was calculated in two cells, and its lone fragment binds more strongly in the wider one than in the narrower, that gain is left out, as is any smaller repulsion."}, "checks_against_measurements": ["This model missed our pass mark against published processes (70% of each outcome right, and temperatures within 50 K, better than guessing their median and 75% in order). So did an earlier version, whose cases guided its changes. It ran at its own doses, on flat faces, and is fitted to no case, but wasn't built blind to any. Growth counted, self-limited or not, at any temperature that the paper tried, unless one foreign solid stayed favoured. The figures are rev-vdW-DF2's. Its new cases are too few for a pass. Of 6 processes that grew the metal, it grew it in 3, but all of those are just old cases with one more dose. In 6 that grew an oxide or a nitride, it grew no metal, but nothing else either. For 7 precursors, its temperatures of decomposition were a mean 219 K from the published ones (42% of the absolute temperature; +162 K with its sign), or 120 K (23%; +40 K) if their carbon can become graphite, against 85 K for guessing their median. Many of the published ones are only upper bounds, and one is disputed. On the old cases, which are no test of the changes, it grew the metal in 19 of the 24 that did (RPBE in 4, and rev-vdW-DF2 in 2 if every adsorbate crowds every other), and wrongly in 3 of the 11 that didn't. It was off by 78 K (16%; +58 K) in 18 lowest reported temperatures of growth, against 47 K for guessing, and by 267 K (50%; +255 K) in 8 of decomposition, or 126 K (24%; +37 K) with graphite, against 86 K. Temperatures outside 50 to 650 °C count as those ends, and without graphite 9 of the 15 precursors didn't decompose below 650 °C. Most of the processes that grew the metal burn the ligands of Ru, Rh or Ir, and none confirms the model's growth from a chloride, or of a silicide or an aluminide.", "Against the tabulated enthalpies of 26 whole reactions of 12 precursors (halides, carbonyls and RuO₄), for each molecule of precursor, the mean absolute error was 1.57 eV (47% of the mean size) in rev-vdW-DF2, 1.59 (47%) in r²SCAN+rVV10, 1.94 (57%) in optB88-vdW and 1.76 (52%) in RPBE. Every one was too far uphill in every method, so the methods' spread doesn't show this error. VASP repeated three of them in all but RPBE, and was a further 0.05 to 0.36 eV uphill (2% to 13% of the error). In rev-vdW-DF2, 93 differences between them of over 0.3 eV (5.1 on average) were 15% off, and 95% had the right sign. So rev-vdW-DF2 missed our pass mark (0.5 eV and 15%). For 3 that burn two precursors' ligands, the mean absolute error was 5.53 eV (8.9% of the mean size) in rev-vdW-DF2, 4.46 (7.1%) in r²SCAN+rVV10, 5.67 (9.1%) in optB88-vdW and 4.88 (7.8%) in RPBE. So rev-vdW-DF2 missed our pass mark (the same).", "Against 15 barriers of small molecules on Ru, Rh, Ir and NiAl, derived from measurements (three are those of functionals that match molecular beams, one of them RPBE), the mean absolute error was 0.41 eV (46% of the mean size) in rev-vdW-DF2, 0.50 (55%) in r²SCAN+rVV10, 0.35 (39%) in optB88-vdW and 0.16 (18%) in RPBE. On average rev-vdW-DF2 put the 7 from the gas 0.56 eV (77%) too low, the 5 splittings on the surface 0.29 eV (31%) too low and the 3 recombinations 0.28 eV (22%) too high. In rev-vdW-DF2, 29 differences between them of over 0.2 eV (0.87 on average) were 58% off, and 86% had the right sign. So rev-vdW-DF2 missed our pass mark (0.2 eV and 25%, with differences under 50% off and 85% right in sign). RPBE met it. Trends between faces are barely tested. No measured case had a halogen, a precursor or a large ligand, or was on Mo or a silicide.", "Against 9 binding energies of H, O and small molecules on Ru, Rh and Ir, derived from measurements, the mean absolute error was 0.33 eV (29% of the mean size) in rev-vdW-DF2, 0.49 (43%) in r²SCAN+rVV10, 0.33 (29%) in optB88-vdW and 0.29 (25%) in RPBE. In rev-vdW-DF2, all of them were too strong. RPBE's error is mostly that of NH₃ and two alkanes, which it binds too weakly or not at all. In rev-vdW-DF2, 7 differences between them of over 0.2 eV (0.61 on average) were 25% off, and 100% had the right sign. So rev-vdW-DF2 missed our pass mark (0.2 eV and 25%, with differences under 50% off and 85% right in sign). Trends between faces are barely tested. No measured case had a halogen, a precursor or a large ligand, or was on Mo or a compound."], "this_network": {"fragments": 59, "steps": {"with a saddle": 90, "with an estimated top": 2, "dropped, since a fragment of theirs falls apart by itself": 2}, "layers": 11}, "how_steps_are_given": "Each functional's list is the reaction energy and the barrier (electronic, in eV), and log10 of the rate constant per second at 200, 300 and 400 °C. All are for the bare face, and count from reactants that lie apart, so crowding changes them. A rate is the constant times each reactant's coverage, and a landing's is for one site at its dose's pressure. The bonds and the prefactor are rev-vdW-DF2's, and the prefactor goes with the electronic barrier at 300 °C. The lists of fastest steps rank only scissions, chosen transfers and desorption, and not additions or most other reverse steps, which may be faster.", "cycle": {"simulation": "rev-vdW-DF2's at 400 °C", "outcome": "no growth of Mo", "route": "A closed route for one unit of film, which doesn't run at any useful rate. It's pieced together from the commonest steps in any of that simulation's cycles, with a preference for taking up a co-reactant and for ordinary by-products.", "net": {"reaction": "MoF5(g) + 5/2 CH3CH2OH(g) → Mo(s) + 5/2 CH3CHO(g) + 5 HF(g)", "electronic energy, and free energy at 200, 300 and 400 °C with each gas at 1 bar, in eV": {"rev-vdW-DF2": [2.82, -0.08, -0.61, -1.15], "r²SCAN+rVV10": [3.42, 0.52, -0.02, -0.55], "optB88-vdW": [3.13, 0.22, -0.31, -0.85], "RPBE": [2.6, -0.3, -0.84, -1.37]}, "agreement": "The functionals agree on the sign at 300 °C, where they differ by up to 0.82 eV, or 184% of its mean size.", "by_other_methods": {"about": "Enthalpy at 298 K, partly from measurement. The gases and the solid's free atoms are in each method, in Gaussians, with rev-vdW-DF2's vibrations. The atoms condense by their elements' measured enthalpies of sublimation (CRC Handbook, 2000), and a compound forms from its elements in rev-vdW-DF2. It has no spin–orbit coupling, whose lowering of a heavy atom would put deposition further downhill. No rate or simulation uses it. Against the tabulated enthalpies of 12 reductions of gaseous halides and oxides by H₂, the mean absolute error was 0.46 eV (20% of the mean size) in ωB97M-V, 0.55 (23%) in ωB97M(2) and 0.35 (15%) in CCSD(T). So ωB97M-V missed our pass mark (0.5 eV and 15%). On the 26 reactions by which the slabs' methods were checked, the mean absolute error was 0.72 eV (21% of the mean size) in ωB97M-V, 0.85 (25%) in ωB97M(2) and 0.32 (9.4%) in CCSD(T). On the 3 that burn ligands, the mean absolute error was 1.68 eV (2.7% of the mean size) in ωB97M-V, 1.68 (2.7%) in ωB97M(2) and 0.32 (2.1%) in CCSD(T) (on the 1 that gave a value). No scored case had Rh or Ir.", "enthalpy_at_25_°C_eV": {"CCSD(T)": 0.75, "ωB97M-V": 1.26, "ωB97M(2)": 1.42}}}, "doses": [{"dose": "MoF5", "sum": "MoF5(g) → Mo(s) + 5 F*", "steps": [{"step": "MoF5(g) → MoF5*", "rev-vdW-DF2": [-4.0, 0.0, 3.8, 3.7, 3.7], "r²SCAN+rVV10": [-4.52, 0.0, 3.6, 3.7, 3.7], "optB88-vdW": [-4.08, 0.0, 3.8, 3.7, 3.7], "RPBE": [-2.62, 0.0, 3.8, 3.7, 3.7]}, {"step": "MoF5* → MoF4* + F*, with no saddle by assumption", "note": "Many starts of MoF5* fell apart as they relaxed on the learned potential PET-MAD, so the simulation lets it split and rejoin with no saddle, beside any path that has one. DFT didn't test that.", "reaction_energy_eV": {"rev-vdW-DF2": -0.63, "r²SCAN+rVV10": -0.6, "optB88-vdW": -0.64, "RPBE": -0.44}}, {"step": "MoF4* → MoF3* + F*", "rev-vdW-DF2": [-0.1, 0.51, 7.5, 8.5, 9.1], "r²SCAN+rVV10": [-0.07, 0.53, 7.3, 8.3, 9.0], "optB88-vdW": [-0.1, 0.49, 7.7, 8.6, 9.3], "RPBE": [-0.23, 0.56, 7.0, 8.0, 8.7], "bonds_at_the_saddle": "Mo–F 2.97 Å", "log10_prefactor": 12.9}, {"step": "MoF3* → MoF2* + F*", "rev-vdW-DF2": [-0.44, 0.35, 9.0, 9.7, 10.1], "r²SCAN+rVV10": [-0.51, 0.34, 9.2, 9.8, 10.2], "optB88-vdW": [-0.47, 0.33, 9.2, 9.8, 10.3], "RPBE": [-0.25, 0.53, 7.1, 8.1, 8.8], "bonds_at_the_saddle": "Mo–F 2.26 Å", "log10_prefactor": 12.8}, {"step": "MoF2* → MoF* + F*", "rev-vdW-DF2": [0.3, 0.93, 4.0, 5.7, 6.9], "r²SCAN+rVV10": [0.25, 0.94, 3.9, 5.6, 6.8], "optB88-vdW": [0.3, 0.93, 4.0, 5.7, 7.0], "RPBE": [0.15, 0.79, 5.5, 6.9, 8.0], "bonds_at_the_saddle": "Mo–F 2.29 Å", "log10_prefactor": 13.9}, {"step": "MoF* → Mo* + F*", "rev-vdW-DF2": [0.16, 0.58, 6.5, 7.6, 8.3], "r²SCAN+rVV10": [0.12, 0.62, 6.1, 7.2, 8.0], "optB88-vdW": [0.13, 0.55, 6.8, 7.8, 8.5], "RPBE": [0.41, 0.72, 5.0, 6.3, 7.3], "bonds_at_the_saddle": "Mo–F 2.80 Å", "log10_prefactor": 12.7}, {"step": "Mo* → Mo(s)", "reaction_energy_eV": {"rev-vdW-DF2": -1.12, "r²SCAN+rVV10": -1.18, "optB88-vdW": -1.03, "RPBE": -0.99}}]}, {"dose": "CH3CH2OH", "sum": "5/2 CH3CH2OH(g) + 5 F* → 5/2 CH3CHO(g) + 5 HF(g)", "steps": [{"step": "CH3CH2OH(g) → CH3CH2OH*", "times": "5/2", "rev-vdW-DF2": [-0.92, 0.0, 5.1, 5.0, 5.0], "r²SCAN+rVV10": [-1.08, 0.0, 5.1, 5.0, 5.0], "optB88-vdW": [-0.96, 0.0, 5.1, 5.0, 5.0], "RPBE": [-0.14, 0.0, 2.3, 2.2, 2.2]}, {"step": "CH3CH2OH* + F* → CH3CH2O* + HF*", "times": "5/2", "rev-vdW-DF2": [0.07, 0.41, 9.3, 10.0, 10.5], "r²SCAN+rVV10": [0.16, 0.48, 8.5, 9.4, 9.9], "optB88-vdW": [0.11, 0.42, 9.2, 9.9, 10.4], "RPBE": [0.05, 0.43, 9.1, 9.8, 10.3], "bonds_at_the_saddle": "O–H 1.83 Å, H–F 0.97 Å", "log10_prefactor": 13.6}, {"step": "CH3CH2O* → CH3CHO* + H*", "times": "5/2", "rev-vdW-DF2": [-0.13, 0.8, 5.9, 7.1, 8.0], "r²SCAN+rVV10": [-0.21, 0.82, 5.8, 7.0, 7.9], "optB88-vdW": [-0.01, 0.89, 4.9, 6.3, 7.3], "RPBE": [0.03, 0.93, 4.6, 6.0, 7.0], "bonds_at_the_saddle": "C–H 1.56 Å", "log10_prefactor": 14.2}, {"step": "CH3CHO* → CH3CHO(g)", "times": "5/2", "rev-vdW-DF2": [2.13, 2.13, -4.5, -0.7, 2.0], "r²SCAN+rVV10": [2.4, 2.4, -7.4, -3.1, 0.0], "optB88-vdW": [2.1, 2.1, -4.2, -0.4, 2.3], "RPBE": [1.13, 1.13, 6.1, 8.1, 9.5], "log10_prefactor": 18.1}, {"step": "F* + H* → HF*", "times": "5/2", "rev-vdW-DF2": [1.68, 1.78, -4.8, -1.6, 0.7], "r²SCAN+rVV10": [1.88, 1.99, -7.1, -3.4, -0.9], "optB88-vdW": [1.73, 1.84, -5.5, -2.2, 0.2], "RPBE": [1.46, 1.62, -3.2, -0.2, 1.9], "bonds_at_the_saddle": "F–H 1.16 Å", "log10_prefactor": 14.1}, {"step": "HF* → HF(g)", "times": "5", "rev-vdW-DF2": [0.32, 0.32, 10.9, 11.4, 11.7], "r²SCAN+rVV10": [0.41, 0.41, 9.9, 10.6, 11.0], "optB88-vdW": [0.32, 0.32, 10.8, 11.3, 11.6], "RPBE": [0.05, 0.05, 13.0, 13.1, 13.1], "log10_prefactor": 14.2}]}]}, "competing_reactions": {"fastest_steps_of_each_reactant_and_ligand": {"MoF5*": [{"step": "MoF5* → MoF4* + F*", "rev-vdW-DF2": [-0.63, 0.09, 11.3, 11.4, 11.6], "r²SCAN+rVV10": [-0.6, 0.08, 11.4, 11.6, 11.7], "optB88-vdW": [-0.64, 0.09, 11.3, 11.5, 11.6], "RPBE": [-0.44, 0.13, 10.9, 11.1, 11.3], "bonds_at_the_saddle": "Mo–F 2.15 Å", "log10_prefactor": 12.3}, {"step": "MoF5* → MoF5(g)", "rev-vdW-DF2": [4.0, 4.0, -23.3, -16.0, -11.0], "r²SCAN+rVV10": [4.52, 4.52, -28.8, -20.6, -14.8], "optB88-vdW": [4.08, 4.08, -24.1, -16.7, -11.6], "RPBE": [2.62, 2.62, -8.6, -3.9, -0.6], "log10_prefactor": 19.2}], "CH3CH2OH*": [{"step": "CH3CH2OH* → CH3CH2O* + H*", "rev-vdW-DF2": [-1.61, 0.24, 12.0, 12.2, 12.3], "r²SCAN+rVV10": [-1.72, 0.26, 11.8, 12.0, 12.2], "optB88-vdW": [-1.63, 0.26, 11.7, 12.0, 12.1], "RPBE": [-1.41, 0.29, 11.5, 11.7, 11.9], "bonds_at_the_saddle": "O–H 1.19 Å", "log10_prefactor": 14.3}, {"step": "CH3CH2OH* + F* → CH3CH2O* + HF*", "values": "as above"}, {"step": "CH3CH2OH* → CH3CH2OH(g)", "rev-vdW-DF2": [0.92, 0.92, 7.4, 9.0, 10.1], "r²SCAN+rVV10": [1.08, 1.08, 5.8, 7.7, 8.9], "optB88-vdW": [0.96, 0.96, 7.0, 8.7, 9.8], "RPBE": [0.14, 0.14, 13.0, 13.1, 13.1], "log10_prefactor": 17.1}]}, "the_precursor_alone": {"about": "One dose and purge of the precursor on the clean face at 400 °C, in rev-vdW-DF2's simulation.", "gases_given_off_less_taken_up_per_nm2": {"MoF5(g)": -5.7, "MoF4(g)": 1.6, "MoF6(g)": 1.3}, "left_on_each_nm2": {"F*": 14}, "doubt": "For its gases to leave at 400 °C, the model's crowding has to weaken their binding: MoF4's by at least 1.6 eV. On a real face they may stay, or react in another way.", "one_of_its_routes": "MoF5(g) → 1/2 MoF6(g) + 1/2 MoF4(g)", "steps": [{"step": "MoF5(g) → MoF5*", "values": "as above"}, {"step": "MoF5* → MoF4* + F*, with no saddle by assumption", "times": "1/2", "values": "as above"}, {"step": "MoF5* + F* → MoF6*", "times": "1/2", "rev-vdW-DF2": [1.88, -13.0, -8.2, -4.9], "r²SCAN+rVV10": [1.93, -12.4, -7.8, -4.5], "optB88-vdW": [1.82, 2.42, -11.8, -7.3, -4.1], "RPBE": [1.62, 1.92, -6.4, -2.8, -0.3], "bonds_at_the_saddle": "Mo–F 3.35 Å", "log10_prefactor": 14.0}, {"step": "MoF6* → MoF6(g)", "times": "1/2", "rev-vdW-DF2": [2.59, 2.59, -11.7, -7.1, -3.8], "r²SCAN+rVV10": [3.37, 3.37, -20.0, -13.9, -9.7], "optB88-vdW": [2.81, 2.81, -14.0, -8.9, -5.4], "RPBE": [1.46, 1.46, 0.3, 2.9, 4.6], "log10_prefactor": 15.7}, {"step": "MoF4* → MoF4(g)", "times": "1/2", "rev-vdW-DF2": [4.34, 4.34, -26.1, -18.2, -12.7], "r²SCAN+rVV10": [4.5, 4.5, -27.8, -19.6, -13.9], "optB88-vdW": [4.35, 4.35, -26.2, -18.3, -12.8], "RPBE": [2.77, 2.77, -9.4, -4.5, -1.0], "log10_prefactor": 19.9}]}, "by_thermodynamics": {"about": "Each reactant's most favourable overall reaction by itself or with the film, whatever its rate, among the calculated solids and this network's gases, by rev-vdW-DF2's free energy at 300 °C.", "MoF5": {"reaction": "MoF5(g) → 1/6 Mo(s) + 5/6 MoF6(g)", "electronic energy, and free energy at 200, 300 and 400 °C with each gas at 1 bar, in eV": {"rev-vdW-DF2": [-0.58, -0.21, -0.13, -0.06], "r²SCAN+rVV10": [-0.43, -0.06, 0.01, 0.08], "optB88-vdW": [-0.53, -0.16, -0.09, -0.02], "RPBE": [-0.28, 0.09, 0.17, 0.24]}, "agreement": "The functionals disagree on the sign at 300 °C, where they differ by up to 0.30 eV."}, "CH3CH2OH": {"reaction": "9/2 Mo(s) + CH3CH2OH(g) → 2 Mo2C(s) + 1/2 MoO2(s) + 3 H2(g)", "electronic energy, and free energy at 200, 300 and 400 °C with each gas at 1 bar, in eV": {"rev-vdW-DF2": [-1.44, -2.97, -3.15, -3.34], "r²SCAN+rVV10": [-1.17, -2.7, -2.88, -3.07], "optB88-vdW": [-1.52, -3.05, -3.23, -3.42], "RPBE": [-0.39, -1.92, -2.1, -2.29]}, "agreement": "The functionals agree on the sign at 300 °C, where they differ by up to 1.13 eV, or 40% of its mean size."}}, "decomposition_in_the_gas": {"method": "Single points in Gaussian bases in our DFT code, on PBE0-D3(BJ) structures, for the single steps that a search with the learned potential OrbMol-v2 found likeliest. Saddles have transition-state theory's rates, and bonds that break without one a ceiling, from rejoining at every collision. The rates are for 10 Pa of the vapour in 100 Pa of N2, and are forward ones alone, so less is lost where the products rejoin. Surfaces, chains and routes of several steps aren't counted, and can be far faster. Against 5 measured rates of silanes' and aluminium alkyls' eliminations at high pressure, the rates were off by a mean factor of 18.1 in ωB97M-V, 19.8 in PBE0-D3(BJ) and 86.0 in r²SCAN-D4. As free-energy barriers, in ωB97M-V, 8 differences between them of over 0.2 eV (0.68 on average) were 29% off, and 100% had the right sign. So ωB97M-V missed our pass mark (tenfold, with differences under 50% off and 85% right in sign). No transition metal's rate was checked, nor the slowing at low pressure. These rates aren't in the simulation.", "MoF5": {"fastest_at_400_°C": "MoF5 → MoF4 + F", "log10 of a ceiling on the calculated channels' forward rate per second at 200, 300 and 400 °C": {"ωB97M-V": [-25.5, -18.1, -12.9], "PBE0-D3(BJ)": [-25.1, -17.8, -12.7], "r²SCAN-D4": [-29.7, -21.5, -15.8], "ωB97M(2)": [-26.7, -18.9, -13.6], "CCSD(T)": [-25.3, -17.9, -12.8]}, "notes_on_the_results": {"doubts": ["The splitting of Mo2F10 or Mo3F15 isn't counted as decomposition. In ωB97M-V, 0.483% of the formula units in 10 Pa are single MoF5 at 100 °C, and 100% at 400 °C. The total lacks their reactions with each other, and the oligomers' own channels."]}}, "CH3CH2OH": {"fastest_at_400_°C": "CH3CH2OH → C2H4 + H2O", "log10 of the calculated channels' forward rate per second at 200, 300 and 400 °C": {"ωB97M-V": [-16.4, -11.2, -7.5], "PBE0-D3(BJ)": [-16.1, -10.9, -7.2], "r²SCAN-D4": [-14.7, -9.7, -6.2], "ωB97M(2)": [-16.9, -11.6, -7.8], "CCSD(T)": [-17.1, -11.8, -7.9]}}}}, "simulated_growth": {"about": "Simulated every 25 °C. Growth is the metal's atoms a nm² in the last cycle, and counts from 0.15. It's unlimited, as in chemical vapour deposition, if it's over 30 or if a dose of the precursor by itself still deposits over a quarter as much after 200 to 1,900 s of it, on the shared steps, which lack any traps or routes that this cycle's add. That deposit may then still be changing, by tenfold or more. What one reactant deposits otherwise is named at about that share, and etching is a net loss of the metal. Such rates assume an endless supply of gas. Self-limited growth needn't be saturated, since the cycle may clear the residues that stop a reactant by itself. A window is where growth is self-limited, the metal's share of the deposit is within 9 at.% of the film's, the precursor doesn't go on depositing with its residues, and no foreign solid is named. One is named only if it's favoured at the end of every dose (in unlimited growth, of the precursor's), among the elements and the incomplete set of compounds, nearly all binary, that were calculated. The face also has to hold over one atom a nm² of each of its foreign elements, even if only in whole ligands, so a solid may be favoured within a window too. Of several, the one that gains most for each of its atoms is named, though another may be more stable. Where the cycles swing, and no solid passes that test in all of them, one that passes it in over half of them is named. All four functionals put every checked deposition from a halide, a carbonyl or RuO4 too far uphill, by about half of its enthalpy's mean size, so a lack of growth, or etching, may be false even where they agree.", "doubt": "MoF4 leaves as fast as its vapour pressure in the model allows at 100 °C in rev-vdW-DF2; 175 to 225 °C in r²SCAN+rVV10; 150 to 175 °C in optB88-vdW. That rate is an upper bound, and the pressure can be several powers of ten off, so any etching, onset or end of growth there is unsure. Up to 400 °C the film is etched as MoF4 in only some functionals (350 to 400 °C in RPBE), so that may be their error.", "rev-vdW-DF2": {"outcomes": {"50 to 425 °C": "no growth of Mo", "450 to 650 °C": "no growth of Mo, with solid C favoured"}, "°C": [100, 150, 200, 250, 300, 350, 400], "Mo in a cycle": [0, 0, 0, 0, 0, 0, 0], "Mo from the precursor alone": [0, 0, 0, 0, 0, 0, 0], "at_400_°C_where_the_cycles_give_no_growth": {"left_on_each_nm2": {"F*": 14}, "most_limiting_step": "None was confirmed. Making CH3CH2OH* + F* → CH3CH2O* + HF* ten times faster both ways raises the growth a few cycles later from -5.1e-08 to 8.5e-05, the most of 38 tried that pile up no residue, but that gain fades. Over the last 20 of 200 more cycles the mean growth is -1.7e-06 with that haste, and -5.1e-08 without. No other step was followed so long."}}, "r²SCAN+rVV10": {"outcomes": {"50 to 125 °C": "no growth of Mo", "150 °C": "no growth of Mo, with solid MoC favoured", "175 to 200 °C": "unlimited growth, with solid C favoured", "225 to 400 °C": "no growth of Mo, with solid MoF3 favoured", "425 to 575 °C": "no growth of Mo", "600 to 650 °C": "no growth of Mo, with solid C favoured"}, "°C": [100, 150, 200, 250, 300, 350, 400], "Mo in a cycle": [0, 0.087, 0.55, 0, 0, 0, 0], "Mo from the precursor alone": [0.011, 0.073, 0.73, 0, 0, 0, 0], "still_changing_in_the_last_cycle": "175 °C", "at_150_°C_where_the_cycles_give_no_growth": {"left_on_each_nm2": {"F*": 9.3, "H*": 3.8, "MoF5*": 0.93, "C2*": 0.65}, "most_limiting_step": "MoF5* + F* → MoF6*, in the dose and purge of MoF5. Made ten times faster both ways, it raises the growth a few cycles later from 0.087 to 0.58, the most of 12 tried that pile up no residue. Over the last 20 of 200 more cycles the mean growth is 0.53 with that haste, and 0.071 without."}}, "optB88-vdW": {"outcomes": {"50 to 100 °C": "no growth of Mo", "125 to 150 °C": "no growth of Mo, with solid MoC favoured", "175 °C": "no growth of Mo", "200 to 400 °C": "no growth of Mo, with solid MoF3 favoured", "425 °C": "no growth of Mo", "450 to 650 °C": "no growth of Mo, with solid C favoured"}, "°C": [100, 150, 200, 250, 300, 350, 400], "Mo in a cycle": [0.011, 0.11, 0, 0, 0, 0, 0], "Mo from the precursor alone": [0.021, 0.23, 0, 0, 0, 0, 0], "still_changing_in_the_last_cycle": "150 °C", "earlier_cycles_that_did_grow_where_the_last_doesn't,_if_ten_or_more": {"150 °C": 68}, "at_400_°C_where_the_cycles_give_no_growth": {"left_on_each_nm2": {"F*": 14}}}, "RPBE": {"outcomes": {"50 to 325 °C": "no growth of Mo", "350 °C": "etching", "375 to 650 °C": "etching, with solid C favoured"}, "°C": [100, 150, 200, 250, 300, 350, 400], "Mo in a cycle": [0, 0, 0, 0, 0, -0.62, -0.73], "Mo from the precursor alone": [0, 0, 0, 0, 0, 0, -0.5], "still_changing_in_the_last_cycle": "450 to 650 °C", "at_325_°C_where_the_cycles_give_no_growth": {"left_on_each_nm2": {"F*": 14}}}, "rev-vdW-DF2, if every adsorbate crowds every other": {"50 to 450 °C": "no growth of Mo", "475 to 650 °C": "no growth of Mo, with solid C favoured"}, "rev-vdW-DF2, if a metal atom can join or leave the film with one halogen, as at a kink": {"50 to 425 °C": "no growth of Mo", "450 to 650 °C": "no growth of Mo, with solid C favoured"}}, "one_simulated_cycle": {"about": "Cycle 100 of rev-vdW-DF2's simulation at 400 °C, on each nm². Only the largest amounts are given.", "doses": [{"dose": "MoF5", "gases_given_off_less_taken_up": {"MoF5(g)": -2.5, "MoF4(g)": 1.3, "MoF6(g)": 1.3}, "left_after_its_purge": {"F*": 14}}, {"dose": "CH3CH2OH", "gases_given_off_less_taken_up": {}, "left_after_its_purge": {"F*": 14}}]}, "simulated_window_up_to_400_°C": {"rev-vdW-DF2": "none", "r²SCAN+rVV10": "none", "optB88-vdW": "none", "RPBE": "none", "agreement": "No functional has one.", "rev-vdW-DF2, if every adsorbate crowds every other": "none", "rev-vdW-DF2, if a metal atom can join or leave the film with one halogen, as at a kink": "none"}}